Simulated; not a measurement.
{"material": "amorphous Ge₂₂Sb₂₂Te₃₂Se₂₄", "nominal_atomic_percent": {"Ge": 22.0, "Sb": 22.0, "Se": 24.0, "Te": 32.0}, "how_its_cells_were_made": "A learned potential (a NEP) cooled 6 melts of about 100 atoms (starting temperature 1200 K) at 0.7 to 2.1 K/ps, under 0.3 GPa, and another, PET-MAD, annealed them. VASP, in r²SCAN+rVV10 without spin, then relaxed each glass's atoms and volume at 0 K. The melts were cooled under a load, which was chosen to bring six trial glasses near their measured densities. So fast a quench leaves more disorder than a real glass has, and the composition may really crystallise or unmix.", "cell": "Number 1 of 6. One cell's values scatter about the glass's.", "atoms_in_the_cell": {"Ge": 22, "Sb": 22, "Se": 24, "Te": 32}, "structure": {"method": "A learned potential's quench, last relaxed in r²SCAN+rVV10 by our DFT code.", "cubic_cell_side_angstrom": 14.759, "positions_angstrom": {"Ge": [[4.81, 5.93, 1.56], [2.27, 13.75, 14.22], [9.99, 1.4, 10.25], [12.9, 5.3, 14.56], [12.53, 0.06, 8.34], [9.3, 2.45, 8.06], [13.77, 11.64, 9.72], [5.77, 12.73, 13.74], [1.03, 11.1, 3.24], [13.86, 14.67, 11.81], [5.62, 1.41, 8.37], [0.84, 6.85, 6.4], [0.44, 12.66, 0.83], [2.02, 10.31, 6.83], [10.38, 6.43, 8.84], [5.16, 12.62, 7.92], [0.47, 3.0, 4.94], [0.36, 2.43, 0.58], [5.55, 5.21, 5.06], [3.62, 8.35, 4.27], [3.16, 5.79, 12.91], [8.81, 6.67, 6.93]], "Sb": [[1.82, 9.92, 0.01], [8.41, 4.36, 1.83], [10.56, 13.19, 4.75], [7.33, 9.39, 13.22], [7.45, 3.21, 12.6], [10.28, 11.92, 12.91], [8.35, 12.0, 3.31], [10.1, 5.12, 12.47], [11.8, 3.14, 11.25], [7.39, 10.18, 5.34], [7.44, 9.52, 9.36], [1.0, 4.79, 11.61], [2.18, 8.62, 10.72], [4.13, 4.89, 8.99], [1.41, 14.36, 8.42], [1.81, 0.13, 3.66], [4.87, 1.92, 12.82], [11.96, 9.38, 6.5], [7.02, 1.12, 5.07], [11.59, 14.09, 1.09], [6.07, 0.36, 0.24], [13.91, 6.42, 2.88]], "Se": [[0.1, 9.27, 1.79], [14.62, 0.13, 1.85], [7.7, 0.39, 7.66], [0.82, 13.03, 10.73], [3.61, 12.46, 12.69], [0.35, 5.69, 0.52], [6.75, 7.56, 7.72], [3.46, 10.42, 3.15], [0.29, 9.9, 5.32], [2.88, 12.49, 6.63], [2.3, 2.66, 3.36], [6.3, 3.44, 9.39], [8.67, 2.46, 0.07], [8.75, 6.17, 10.54], [0.66, 9.77, 8.78], [2.76, 3.23, 10.44], [8.07, 0.88, 11.6], [5.77, 7.44, 3.66], [3.8, 8.76, 6.64], [3.78, 14.34, 1.24], [13.86, 12.93, 7.51], [1.01, 6.5, 9.67], [9.35, 13.4, 0.03], [0.09, 0.71, 5.55]], "Te": [[13.27, 12.47, 13.67], [10.01, 9.3, 13.97], [12.01, 4.47, 8.67], [0.16, 9.03, 12.65], [10.02, 0.71, 3.2], [1.29, 1.15, 13.01], [12.5, 2.68, 14.52], [8.21, 4.66, 5.45], [13.12, 3.77, 3.69], [4.42, 1.86, 6.12], [14.3, 1.67, 9.36], [4.35, 14.49, 9.89], [11.27, 8.86, 9.19], [12.06, 11.81, 2.72], [12.6, 6.5, 12.26], [7.5, 11.97, 11.78], [11.02, 13.68, 10.13], [12.82, 6.73, 5.86], [6.06, 10.72, 0.63], [9.64, 8.39, 5.04], [3.88, 7.97, 14.27], [8.44, 11.49, 7.58], [5.83, 3.48, 2.89], [3.63, 3.78, 14.58], [7.11, 6.26, 0.17], [2.09, 6.25, 4.01], [5.06, 6.39, 11.21], [6.01, 13.41, 4.2], [1.06, 4.23, 7.08], [4.78, 10.5, 9.57], [11.18, 1.32, 6.53], [11.3, 6.42, 1.5]]}}, "density": {"method": "The volume that VASP's r²SCAN+rVV10 gave after the learned potential's quench.", "known_error": "It was about 4% under the measured density in 32 chalcogenide glasses and films.", "g_per_cm3": 5.3}, "thermal_conductivity": {"method": "Calculated by the harmonic theory of Allen and Feldman, in r²SCAN+rVV10 without spin, by our plane-wave PAW DFT code. That relaxed the cell's atoms again at its volume, to 0.003 eV/Å, and found its force constants by perturbation theory, at 300 eV and Γ. They were interpolated to 4×4×4 wavevectors, with the long-ranged forces of the Born charges. A mode's diffusivity sums its couplings to the others by the heat flux, and we gave that sum's delta function a Gaussian's standard deviation of 0.32 meV, which is four spacings of the lower half of the modes. The modes have Bose–Einstein statistics, and the structure is frozen at every temperature. Anharmonicity, the long free paths of sound waves, any electrons' heat and a film's interfaces are left out.", "known_error": "It usually reads low, and it failed its check on changes. For about 35 chalcogenide glasses and films at room temperature, it gave a median of about 0.75 of the measured value, and 0.6 to 1.15 for eight in ten. Most bulk selenides read about 0.7, as did Ge₂Sb₂Te₅, the best-measured film, while one laboratory's films and two Te-rich glasses mostly read high. It followed the changes among bulk Ge–Ga–Se glasses, but among like tellurides it did worse than assuming none. Other temperatures are unchecked, and many such glasses soften or crystallise below 600 K.", "at_300_k_w_per_m_k": 0.148, "along_x_y_and_z_at_300_k_w_per_m_k": [0.148, 0.134, 0.162], "by_temperature_w_per_m_k": {"100 K": 0.137, "150 K": 0.144, "200 K": 0.146, "250 K": 0.147, "300 K": 0.148, "400 K": 0.149, "500 K": 0.149, "600 K": 0.149}}, "dielectric_response": {"method": "Perturbation theory in r²SCAN+rVV10 by our DFT code, on one shifted k-point, with the ions' part from the harmonic modes at Γ. One soft mode can dominate that part in a cell.", "known_error": "These weren't checked against measurements, and defect levels in a quenched cell's gap can inflate them. In 99 chalcogenide cells the electronic constant was a median 6% above that of a method in VASP, and the static one 9%. In this cell, the program warned that the k-points may be too few for this response.", "electronic_dielectric_constant": 13.8, "static_dielectric_constant": 68.4, "mean_born_charges_e": {"Ge": 2.31, "Sb": 2.59, "Se": -2.08, "Te": -1.81}}, "notes_on_the_results": {"remarks": ["1 of the 6 melts showed Bragg peaks at first, and ended amorphous only when cooled again, faster."]}, "run_times": ["r²SCAN+rVV10 relaxation, perturbation theory with a field and Allen–Feldman sums in our DFT code (100 atoms): 1,193 s on 16 vCPUs (AMD EPYC)."]}